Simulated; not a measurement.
{"material": "amorphous SiO₂/largely crystalline HfO₂ with an oxide layer of 75% P and 25% Po", "family": "dipole layers between amorphous silica and largely crystalline hafnia", "design": {"dopant": "P", "codopant": "Po", "share": 25}, "added_cations_1e14_per_cm2": {"P": 5.44, "Po": 1.81}, "method": "Learned potentials made this structure. NEP89 quenched the two films, and PET-MAD relaxed them, and then, with every mass set to 25 u, melted the middle of the stack at 5000 K, held it at 3200 K for 4.5 ps, cooled it to 1400 K in 9 ps and then to 100 K, and relaxed it. r²SCAN at 500 eV (PAW, Γ point, dipole correction) then relaxed it for up to 12 steps, towards 0.12 eV/Å. Atoms tagged 0 stayed where the potentials put them, and those tagged 2 moved as one body. The undoped stacks' and crystalline oxides' values were calculated beforehand in the DFT code, with the same PAW files. A threshold shift is the vacuum step of a blank, which is the same stack with a layer of HfO₂, less this stack's. In trials with P alone, no chain of bonds joined the silica to the hafnia in 3 of 16 cells. The shift of such a cell is that of two separate faces with the oxide between them, and not of a bonded gate stack.", "check_against_measurements": "This method missed its check: for six elements, differences between mean shifts were 0.32 V off, where 0.25 was allowed and predicting no change gives 0.44. That supports a large change's direction, and not its size. The other quantities are unchecked. No measured shift was compared for P. No measured shift was compared for Po.", "limits": "There is no silicon channel, gate metal or fixed charge, and the layer was put at the interface by hand. The potentials have no explicit long-range electrostatics. PET-MAD's energies favour large dipoles more than r²SCAN's do, so it probably exaggerates differences between layers. The slab's free faces can set its gap. The melt's height is fixed by an assumed volume for each oxide, which the added thickness mostly repeats.", "note": "This is one small glass. Its step scatters from glass to glass by 0.6 to 1.2 V, depending on the layer, so only the mean of many is a prediction. A state's shares are as the DFT code divides it among the atoms, and another division would give other shares.", "zero_of_the_shifts": "The blank only adds HfO₂ to HfO₂, which should shift nothing, yet its vacuum step lies 0.26 ± 0.05 V from that of the stack with no layer, for an unknown cause. So the zero of these shifts is unsure by about that much, and those from the blank were mostly more negative than the measured ones.", "threshold_shift_of_all_cells_V": {"mean": -1.216, "standard_error": 0.086, "cells": 121, "mean_from_the_stack_with_no_layer": -0.967}, "r2SCAN": {"vacuum_step_hafnia_less_silica_eV": -0.199, "slab_gap_eV": 1.617, "highest_filled_state_shares": {"Si": 0.0, "O": 0.96, "Hf": 0.04, "Po": 0.0, "P": 0.0}, "lowest_empty_state_shares": {"Si": 0.01, "O": 0.44, "Hf": 0.01, "Po": 0.52, "P": 0.02}, "threshold_shift_V": -1.734, "largest_force_left_eV_per_angstrom": 0.112, "dopants": {"P": {"effective_coordination_number": 3.93, "oxygen_bond_angstrom": 1.534, "share_of_its_oxygens_on_Si": 0.09, "share_of_its_oxygens_on_Hf": 0.74}, "Po": {"effective_coordination_number": 3.81, "oxygen_bond_angstrom": 2.093, "share_of_its_oxygens_on_Si": 0.29, "share_of_its_oxygens_on_Hf": 0.29}}, "Si_O_Si_bridges": 45, "oxygens_on_one_Si": 7, "O_O_bonds": 0}, "structure_from_the_learned_potentials": {"cell_angstrom": [10.5, 10.5, 30.0], "elements": "Si O O O O Si Si O O O Si O Si O O Si Si O Si Si O O O O O O O Si O O Si O O O O O O O Si O Si Si O O Si O Si O O O O Si O O O O Si O O O Si O O Si O O Si O O Si Si Si O Hf Hf O O O O O O O O Hf O Hf O O O O O Hf O Hf O Hf O O O O O Hf Hf O O Hf Hf O O O O O Hf Hf O O O O Hf Hf O O O O Hf Hf O O O O Hf Hf O O Hf Hf O Hf Hf O O O Hf O O O O Po P O O O O O P P O O O O P P O P Po O O O O O O", "tags": "000001011011011100101010101100101100001101100101011011011110000110100100221222121111112221212121122121112212111222111122122112111222222112212211111111111111111111111111111", "positions_angstrom": [[2.89, 8.423, 5.765], [7.888, 6.806, 6.113], [8.286, 2.009, 7.091], [9.665, 8.575, 5.617], [4.387, 8.602, 5.189], [5.712, 10.045, 16.383], [6.776, 9.222, 8.646], [4.29, 3.394, 9.944], [8.711, 5.496, 14.492], [8.072, 8.752, 7.782], [0.509, 7.455, 13.342], [0.299, 5.733, 10.258], [1.938, 3.24, 6.832], [7.28, 0.127, 9.229], [6.247, 1.95, 10.51], [9.206, 5.749, 9.919], [1.843, 8.073, 8.306], [3.144, 2.26, 6.352], [8.413, 8.218, 11.754], [1.388, 6.0, 6.307], [0.777, 7.321, 14.974], [4.971, 0.527, 5.6], [1.626, 8.359, 12.526], [1.742, 9.541, 5.408], [9.453, 3.147, 12.955], [8.966, 5.626, 8.301], [8.49, 4.518, 10.818], [9.18, 3.097, 11.339], [0.643, 9.047, 7.765], [0.4, 2.81, 6.528], [0.968, 2.347, 9.334], [2.182, 4.626, 6.069], [4.186, 8.477, 11.708], [6.028, 10.326, 11.664], [7.006, 9.18, 5.355], [5.868, 2.868, 6.044], [1.496, 6.551, 7.838], [10.315, 5.756, 6.009], [2.69, 8.005, 11.317], [6.102, 8.353, 9.844], [8.16, 8.385, 6.188], [7.247, 0.585, 10.783], [3.689, 6.784, 15.35], [10.125, 0.452, 6.137], [8.85, 5.644, 6.678], [2.191, 1.709, 10.222], [0.329, 9.528, 6.227], [2.138, 8.462, 9.853], [4.987, 1.571, 8.103], [10.441, 3.047, 10.352], [2.745, 6.402, 11.181], [9.874, 1.693, 7.109], [8.665, 7.142, 10.542], [6.843, 7.86, 12.284], [2.157, 7.042, 5.329], [8.408, 9.75, 11.326], [5.746, 8.759, 11.395], [2.055, 4.03, 11.309], [9.512, 7.942, 12.946], [5.635, 9.435, 7.519], [4.702, 1.822, 6.511], [6.578, 3.609, 8.405], [3.113, 8.473, 7.382], [1.438, 5.485, 11.379], [4.362, 0.38, 16.537], [1.97, 3.516, 8.417], [3.11, 2.891, 10.909], [10.328, 1.296, 8.594], [8.047, 4.34, 6.214], [5.559, 2.612, 9.245], [7.188, 3.207, 6.936], [5.518, 9.542, 5.906], [3.562, 2.094, 22.983], [0.061, 0.624, 24.376], [0.116, 2.327, 17.096], [7.057, 2.094, 22.987], [5.306, 4.581, 24.753], [5.312, 7.022, 24.804], [3.37, 5.94, 19.547], [5.313, 9.831, 24.749], [8.189, 2.286, 17.893], [3.15, 4.386, 16.7], [8.802, 8.505, 21.086], [2.076, 5.588, 15.484], [9.698, 7.732, 19.037], [10.224, 9.945, 19.864], [0.058, 4.622, 22.796], [0.056, 7.345, 22.99], [0.067, 9.873, 22.792], [6.45, 9.829, 17.803], [1.814, 9.828, 24.747], [2.414, 4.671, 18.553], [3.559, 4.622, 22.797], [0.085, 3.025, 20.637], [0.059, 2.096, 22.99], [3.817, 1.964, 20.56], [5.329, 3.221, 21.141], [3.56, 7.343, 22.993], [8.807, 4.581, 24.751], [5.747, 5.918, 20.775], [7.064, 7.341, 22.984], [3.848, 2.28, 16.763], [6.935, 4.446, 20.745], [2.028, 3.115, 21.11], [1.814, 1.77, 24.799], [3.562, 0.624, 24.374], [8.29, 0.154, 17.318], [8.806, 7.026, 24.811], [5.35, 8.516, 21.093], [8.428, 1.656, 11.323], [6.908, 3.158, 14.105], [3.566, 9.868, 22.792], [7.06, 5.875, 24.38], [8.808, 3.211, 23.278], [0.048, 1.142, 20.614], [3.613, 8.627, 19.06], [5.183, 6.819, 17.431], [1.891, 1.973, 16.562], [7.059, 0.626, 24.378], [8.809, 8.461, 23.275], [9.353, 1.558, 15.633], [1.807, 4.578, 24.752], [8.814, 9.834, 24.743], [5.394, 0.747, 20.365], [0.075, 7.782, 17.152], [1.809, 8.459, 23.275], [8.292, 10.345, 19.418], [7.159, 7.819, 19.386], [9.319, 9.132, 16.59], [5.307, 1.774, 24.806], [5.309, 3.213, 23.278], [5.313, 8.459, 23.277], [1.803, 7.02, 24.805], [7.06, 9.871, 22.795], [0.055, 5.874, 24.381], [6.684, 9.879, 20.622], [8.692, 3.32, 21.149], [1.81, 3.212, 23.276], [3.557, 5.873, 24.383], [1.265, 9.168, 18.39], [8.808, 1.774, 24.805], [7.061, 4.619, 22.796], [4.988, 7.16, 19.539], [2.681, 0.373, 19.68], [10.217, 0.683, 18.075], [7.007, 4.346, 18.691], [0.529, 3.618, 18.737], [8.269, 1.617, 13.925], [2.398, 9.374, 19.508], [4.281, 2.58, 14.781], [8.55, 5.98, 20.48], [9.186, 6.296, 16.833], [10.426, 4.294, 15.924], [1.458, 6.175, 17.338], [5.08, 7.084, 15.953], [9.112, 5.106, 15.913], [5.391, 8.577, 15.631], [6.961, 0.31, 15.606], [7.919, 4.194, 16.385], [1.58, 8.9, 20.742], [8.499, 7.389, 19.986], [3.785, 3.434, 13.65], [0.783, 5.91, 12.833], [7.185, 3.381, 17.558], [6.794, 5.112, 13.518], [3.628, 2.471, 12.423], [3.567, 2.898, 18.785], [6.134, 6.187, 15.226], [4.763, 4.563, 13.218], [2.49, 4.148, 14.047], [5.89, 2.874, 17.009]]}, "structure_after_r2SCAN": {"cell_angstrom": [10.5, 10.5, 30.0], "elements": "Si O O O O Si Si O O O Si O Si O O Si Si O Si Si O O O O O O O Si O O Si O O O O O O O Si O Si Si O O Si O Si O O O O Si O O O O Si O O O Si O O Si O O Si O O Si Si Si O Hf Hf O O O O O O O O Hf O Hf O O O O O Hf O Hf O Hf O O O O O Hf Hf O O Hf Hf O O O O O Hf Hf O O O O Hf Hf O O O O Hf Hf O O O O Hf Hf O O Hf Hf O Hf Hf O O O Hf O O O O Po P O O O O O P P O O O O P P O P Po O O O O O O", "tags": "000001011011011100101010101100101100001101100101011011011110000110100100221222121111112221212121122121112212111222111122122112111222222112212211111111111111111111111111111", "positions_angstrom": [[2.89, 8.423, 5.765], [7.888, 6.806, 6.113], [8.286, 2.009, 7.091], [9.665, 8.575, 5.617], [4.387, 8.602, 5.189], [5.952, 10.135, 16.109], [6.776, 9.222, 8.646], [4.263, 3.437, 9.857], [8.913, 5.587, 14.247], [8.072, 8.752, 7.782], [0.612, 7.529, 13.258], [0.348, 5.837, 10.219], [1.938, 3.24, 6.832], [7.271, 0.138, 9.206], [6.18, 1.944, 10.498], [9.254, 5.831, 9.901], [1.843, 8.073, 8.306], [3.144, 2.26, 6.352], [8.505, 8.316, 11.713], [1.388, 6.0, 6.307], [0.968, 7.426, 14.854], [4.971, 0.527, 5.6], [1.715, 8.43, 12.445], [1.742, 9.541, 5.408], [9.673, 3.11, 12.808], [8.966, 5.626, 8.301], [8.541, 4.632, 10.854], [9.248, 3.166, 11.242], [0.643, 9.047, 7.765], [0.4, 2.81, 6.528], [0.97, 2.362, 9.288], [2.182, 4.626, 6.069], [4.259, 8.51, 11.693], [6.11, 10.356, 11.682], [7.006, 9.18, 5.355], [5.868, 2.868, 6.044], [1.496, 6.551, 7.838], [10.315, 5.756, 6.009], [2.778, 8.037, 11.269], [6.137, 8.363, 9.857], [8.16, 8.385, 6.188], [7.266, 0.646, 10.741], [3.901, 6.9, 15.136], [10.125, 0.452, 6.137], [8.85, 5.644, 6.678], [2.153, 1.724, 10.218], [0.329, 9.528, 6.227], [2.188, 8.492, 9.826], [4.987, 1.571, 8.103], [10.422, 3.197, 10.161], [2.826, 6.432, 11.127], [9.874, 1.693, 7.109], [8.724, 7.244, 10.488], [6.952, 7.917, 12.264], [2.157, 7.042, 5.329], [8.479, 9.855, 11.308], [5.819, 8.795, 11.408], [2.046, 4.064, 11.231], [9.621, 8.036, 12.875], [5.635, 9.435, 7.519], [4.702, 1.822, 6.511], [6.578, 3.609, 8.405], [3.113, 8.473, 7.382], [1.496, 5.541, 11.319], [4.603, 0.467, 16.256], [1.97, 3.516, 8.417], [3.099, 2.924, 10.84], [10.328, 1.296, 8.594], [8.047, 4.34, 6.214], [5.539, 2.627, 9.228], [7.188, 3.207, 6.936], [5.518, 9.542, 5.906], [3.866, 2.236, 22.686], [0.366, 0.766, 24.079], [0.388, 2.437, 16.842], [7.362, 2.235, 22.691], [5.611, 4.723, 24.456], [5.617, 7.164, 24.507], [3.686, 6.06, 19.281], [5.618, 9.972, 24.452], [8.421, 2.37, 17.659], [3.398, 4.483, 16.514], [9.09, 8.631, 20.802], [2.297, 5.665, 15.355], [9.986, 7.852, 18.776], [10.531, 10.07, 19.6], [0.363, 4.764, 22.499], [0.36, 7.487, 22.694], [0.371, 10.015, 22.495], [6.703, 9.92, 17.514], [2.118, 9.97, 24.45], [2.705, 4.738, 18.404], [3.863, 4.764, 22.5], [0.372, 3.149, 20.39], [0.364, 2.238, 22.693], [4.124, 2.067, 20.335], [5.629, 3.341, 20.84], [3.864, 7.485, 22.696], [9.112, 4.723, 24.455], [6.062, 6.05, 20.487], [7.368, 7.483, 22.688], [4.101, 2.36, 16.562], [7.231, 4.565, 20.464], [2.338, 3.295, 20.781], [2.118, 1.911, 24.502], [3.867, 0.765, 24.077], [8.558, 0.239, 17.065], [9.11, 7.168, 24.514], [5.639, 8.658, 20.789], [8.428, 1.778, 11.153], [7.128, 3.265, 13.864], [3.87, 10.01, 22.496], [7.364, 6.017, 24.083], [9.112, 3.353, 22.981], [0.368, 1.268, 20.316], [3.901, 8.743, 18.73], [5.472, 6.938, 17.16], [2.15, 2.09, 16.274], [7.363, 0.768, 24.082], [9.114, 8.603, 22.979], [9.561, 1.657, 15.406], [2.112, 4.72, 24.455], [9.118, 9.976, 24.447], [5.7, 0.87, 20.091], [0.351, 7.893, 16.924], [2.113, 8.601, 22.979], [8.586, 10.456, 19.138], [7.458, 7.936, 19.093], [9.581, 9.228, 16.328], [5.612, 1.916, 24.509], [5.613, 3.355, 22.981], [5.617, 8.601, 22.98], [2.108, 7.162, 24.508], [7.364, 10.013, 22.498], [0.359, 6.016, 24.084], [6.988, 10.006, 20.36], [8.976, 3.435, 20.851], [2.115, 3.353, 22.979], [3.861, 6.015, 24.086], [1.556, 9.301, 18.077], [9.112, 1.916, 24.508], [7.365, 4.761, 22.5], [5.287, 7.286, 19.274], [2.988, 0.497, 19.358], [10.488, 0.79, 17.79], [7.259, 4.475, 18.401], [0.787, 3.693, 18.464], [8.411, 1.671, 13.776], [2.7, 9.504, 19.187], [4.542, 2.722, 14.587], [8.851, 6.1, 20.198], [9.425, 6.393, 16.59], [10.684, 4.423, 15.646], [1.696, 6.255, 17.186], [5.31, 7.189, 15.692], [9.353, 5.213, 15.666], [5.65, 8.669, 15.333], [7.19, 0.415, 15.317], [8.192, 4.26, 16.12], [1.887, 9.027, 20.423], [8.785, 7.511, 19.715], [3.999, 3.537, 13.458], [0.862, 5.98, 12.766], [7.437, 3.473, 17.303], [7.002, 5.204, 13.283], [3.698, 2.511, 12.308], [3.881, 2.988, 18.538], [6.32, 6.262, 14.936], [4.994, 4.586, 12.895], [2.744, 4.304, 13.865], [6.152, 2.967, 16.731]]}, "run_times": ["melt and quench of 2 cells with the learned potential PET-MAD, 64 runs (171 atoms): 2,550 to 6,141 s each on 4 vCPUs (AMD EPYC, Intel Xeon).", "r²SCAN relaxation, 126 runs (171 atoms): 370 to 3,231 s each on 16 vCPUs (AMD EPYC, Intel Xeon).", "HSE06 single point, 4 runs (171 atoms): 713 to 1,000 s each on 16 vCPUs (AMD EPYC)."]}